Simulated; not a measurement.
{"formula": "Cs2Cu(CO3)2", "space_group": "C2/m", "property": "refractive index and optical absorption", "method": {"name": "r²SCAN by independent particles, moved to HSE06's gap, without excitons, local fields, phonons or spin–orbit coupling", "program": "dft", "known_error": "We have no test on magnets, and in our tests on 54 other crystals with direct gaps over 1.2 eV, it missed the refractive index measured below the gap by 3% on average."}, "notes": ["The onsets share the error of HSE06's gap. In our tests on nine magnetic oxides of copper, HSE06's gap was always wider than the measured one, by 1.4 eV on average.", "The remaining notes are on the crystal's structure and ground state.", "r²SCAN can choose the wrong magnetic order, or give one to a crystal that really has none."], "caution": "Some of these results are doubtful; see the notes after them.", "values": {"refractive_index_at_long_wavelengths": 1.65, "electronic_permittivity": 2.73, "refractive_index_at_589_nm": 1.7, "refractive_index_at_589_nm_by_polarisation": {"at 6° from c": 1.56, "nearly perpendicular to the bc plane": 1.62, "along b": 1.9}, "birefringence_at_long_wavelengths": 0.266, "birefringence_at_589_nm": 0.339, "abbe_number": 17, "onset_of_direct_absorption_at_1_per_μm_eV": 3.81, "onset_above_band_gap_eV": 0.08, "onset_of_direct_absorption_at_10_per_μm_eV": 3.81, "direct_absorption_at_589_nm_per_μm": 0, "efficiency_of_an_ideal_solar_cell_0.5_μm_thick_by_direct_absorption_percent": 0.2}, "structure": {"cell": {"a": 12.631, "b": 4.926, "c": 6.978, "beta": 117.9}, "sites": [["Cs", "4i", 0.187, 0, 0.6874], ["Cu", "2a", 0, 0, 0], ["C", "4i", 0.4964, 0, 0.196], ["O", "4i", 0.3876, 0, 0.1471], ["O", "8j", 0.0575, 0.2751, 0.2258]], "relaxed_in": "r²SCAN", "starting_structure": "a calculated one from the Alexandria database"}, "ground_state": {"method": "r²SCAN", "program": "dft", "energy_above_hull_meV_per_atom": 7, "magnetic_order": "antiferromagnetic"}, "notes_on_the_results": {"notes": ["Every transition is moved up by 2.19 eV, which makes the least direct gap 3.81 eV, as in HSE06. The band gap in HSE06 is 3.73 eV, and without phonons nothing is absorbed between the two.", "The transition across r²SCAN's least direct gap is weak: its Kane energy 2|p|²/m is 0.77 eV, as a mean over polarisations. No transition at that point up to 3.0 eV higher has a mean Kane energy of 1 eV. But absorption is strong just above that gap, so the transition across the least direct gap doesn't describe the edge.", "Some polarisation reaches 1 per μm at 3.81 eV, and each has done so by 5.01 eV. But they don't all reach it at once until 5.32 eV.", "Up to 11 eV, the mean ε₂, smoothed by 0.1 eV, has 6 peaks, of which the lowest in energy and the most prominent are 4.1 at 3.9 eV, 0.85 at 5.7 eV, 0.47 at 7.1 eV and 2.6 at 10.4 eV.", "The shift exceeds the gap that it corrects, so the strength of the absorption near the edge is uncertain. Where that absorption is strong, the index is uncertain too, even at long wavelengths. In a magnet one shift for all transitions is crude, and those within an ion's own shell, which colour many such crystals, are missing. Local fields, which are strong in a molecule or a molecular ion, would lower the index most along its bonds, and can halve the birefringence, though they hardly changed a carbonate's.", "The remaining notes are on the crystal's structure and ground state.", "The crystal lies 7 meV per atom above another structure of this formula, one built by analogy with a form of K₂CuC₂O₆, in space group Fdd2.", "Without a U, the gap in r²SCAN of a compound with moments on an open d shell can be several times too narrow."]}, "run_times": {"this_property": ["HSE06 single point with band energies (22 atoms, 3×3×3 k-mesh, bands at 7 k-points, spin-polarised): 96 s on 16 vCPUs (Intel Xeon).", "r²SCAN single point with independent-particle optics (22 atoms, 120 k-points, 60-point k-mesh for the optics, 158 bands, k·p interpolation between the k-points, spin-polarised): 1.7 min on 16 vCPUs (Intel Xeon).", "r²SCAN single point with independent-particle optics (22 atoms, 120 k-points, 1 k-point for the optics, 34 empty bands, spin-polarised): 72 s on 16 vCPUs (Intel Xeon).", "Together these used 72 vCPU-minutes."]}}